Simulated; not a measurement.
{"formula": "Rb2UBr5F", "space_group": "Cm", "property": "effective masses", "method": {"name": "r²SCAN+U without spin–orbit coupling or phonons, as the bare bands' conductivity masses, averaged over each edge's carriers at 300 K", "program": "The DFT code and BoltzTraP2 26.3.1"}, "notes": ["A carrier's mass is the harmonic mean over directions.", "The distance to the next band is the least at one k-point, among the states within 0.1 eV of the edge.", "A density-of-states mass is that of one band with both spins which would hold as many carriers.", "The moments are held in their order, which a real crystal may have lost at 300 K. Another order, even of nearly the same energy, can halve or double a heavy mass.", "These masses can depend strongly on the U, and with the same U two codes differed by a quarter in one of our tests. Real carriers in such a crystal may hop as small polarons, which are left out.", "In reality an actinide's 5f bands are much changed by spin–orbit coupling and by correlation, which are left out, so the figures for any edge that is made of them are only a rough guide.", "Coordinates of k are in the reciprocal axes of the conventional cell.", "The remaining notes are on the crystal's structure and ground state.", "The ground state's moments on uranium are the spins alone, without the orbital moments that spin–orbit coupling brings. The real moments on uranium, and their order, may be quite different, or they may vanish.", "An order of f orbitals can distort a crystal far more here than it really does.", "In our tests on UO₂, CeO₂ and CeF₃, the gap in r²SCAN+U was about 1 to 3 eV too narrow (against the measured gaps in Chen and Kaltsoyannis, J. Phys. Chem. C 126, 11426, 2022; Lukens et al., Chemical Science, 2023; and Itoh et al., Journal of Luminescence, 2009).", "With spin–orbit coupling a gap in r²SCAN+U is usually too narrow, so it needn't be nearer the real one than the gap without.", "r²SCAN+U can choose the wrong magnetic order, or give one to a crystal that really has none."], "caution": "Some of these results are doubtful; see the notes after them.", "structure": {"cell": {"a": 12.951, "b": 7.946, "c": 7.941, "beta": 127.12}, "sites": [["Rb", "2a", 0, 0, 0], ["Rb", "2a", 0.4955, 0, 0.534], ["U", "2a", 0.2466, 0, 0.7934], ["Br", "2a", 0.5089, 0, 0.981], ["Br", "4b", 0.2114, 0.2464, 0.5073], ["Br", "4b", 0.2909, 0.2514, 0.0807], ["F", "2a", 0.0557, 0, 0.688]], "relaxed_in": "r²SCAN+U (U = 1 eV on uranium)", "starting_structure": "a calculated one from the Alexandria database"}, "values": {"electron_mass_mₑ": 16, "electron_masses_by_direction_mₑ": {"at 9° from a": 12, "at 9° from the normal to the ab plane": 16, "along b": 26}, "electron_density_of_states_mass_mₑ": 8.2, "effective_density_of_conduction_states_at_300_K_per_cm3": 5.8e+20, "conduction_bottom_at": "zone-boundary point k = (1, 0, 0)", "distance_to_the_next_conduction_band_of_its_spin_eV": 0.01, "distance_to_the_conduction_bottom_of_the_other_spin_eV": 0.86, "hole_mass_mₑ": 10, "hole_masses_by_direction_mₑ": {"along b": 5.4, "at 21° from [101]": 13, "at 12° from [10−1]": 31}, "hole_density_of_states_mass_mₑ": 4.6, "effective_density_of_valence_states_at_300_K_per_cm3": 2.5e+20, "valence_top_at": "zone-boundary point k = (1, 0, −0.5)", "distance_to_the_next_valence_band_of_its_spin_eV": 0.05, "distance_to_the_valence_top_of_the_other_spin_eV": 1.06}, "ground_state": {"method": "r²SCAN+U", "program": "dft", "energy_above_hull_meV_per_atom": 30, "magnetic_order": "ferromagnetic", "kind_of_order_is_decided_in_this_method": false}, "notes_on_the_results": {"notes": ["The gap of these bands, 1.90 eV, is well under HSE06's, 3.23, so their edges may be other states than the real ones, or have other shapes.", "The remaining notes are on the crystal's structure and ground state.", "The crystal's relaxation moved far from the starting structure.", "The crystal's relaxation began in space group I4mm with 9 atoms in the primitive cell, and didn't keep that symmetry.", "The magnetic order is undecided, since the lowest states are too close to rank with confidence. The spins lie 7.6 Å or more apart and hardly couple, so they would be paramagnetic at all but the lowest temperatures.", "The gap depends on the order: in r²SCAN+U and on the same k-points, another state, with opposed spins and no net moment, has a gap that is 0.06 eV wider."], "on_the_method": {"known_error": "We have no test on magnets or on bands as narrow as its electrons' and holes', whose masses depend strongly on the functional and the U, and whose real carriers often hop as small polarons."}}, "run_times": {"this_property": ["r²SCAN+U single point with band energies, 4 runs (9 atoms, 256 k-points, spin-polarised): from 2.5 min (bands at 57 k-points) to 3.9 min (bands at 320 k-points) on 16 vCPUs (Intel Xeon), summing to 14 min.", "BoltzTraP2, band interpolation and Boltzmann transport (9 atoms, 5 bands, 286 irreducible k-points): 4 s on 4 vCPUs (AMD EPYC).", "Together these used 3.8 vCPU-hours."]}}